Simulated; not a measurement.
{"formula": "Rb2Li2CeSe4", "space_group": "C2/m", "property": "orbital make-up of the electronic states", "method": {"name": "r²SCAN+rVV10, with Löwdin's projections of the states", "program": "our DFT code", "known_error": "In our tests on 61 crystals, our DFT code and VASP agreed within 0.05 eV on a centre and 1 point on a share nine times in ten, but another choice of orbitals often changes a share by 10 to 60% of itself, and typically moves a centre by 0.1 eV, or by 0.3 for an early metal's d and 0.7 for a metal's p."}, "notes": ["Our DFT code projects the states on free atoms' orbitals, made orthogonal by Löwdin's method, and our own script averages over energy, so counts and shares are approximate.", "A shell's centre is the mean energy of the middle 80% of its filled states, over all its element's atoms, and its marks are the means around their 10% and 90% points. Its count includes its share of the bonds, so a formally empty shell has one too.", "Energies are from the valence-band top, and states are counted down to −12 eV, or −17 for Rb 4p, Ce 5d and Se 4p. A shell may have gaps between its marks, so its centre is a mean and needn't be a level. Weight in a distant band can pull a mark far out, and the centre too.", "The shares of the highest filled and the lowest empty state are means over any states that are degenerate with them. Those within 0.3 eV can differ, since a flatter band nearby can outweigh that state.", "The rest of the states lies in shells that aren't named, such as most elements' outer s, or in no orbital, as between the atoms. Most metals' empty p shells aren't projected on, so their neighbours' counts and shares take in part of that weight.", "The d shell of Ce is wide enough to take in part of the neighbours' states, so its weight in the filled states can be too high.", "These states are calculated without spin–orbit coupling, which would split Ce 4f, Rb 4p and Se 4p.", "The remaining notes are on the crystal's structure and ground state.", "r²SCAN leaves the 4f electron of trivalent Ce at the Fermi level, which can make an insulator a metal. A partly filled 4f shell has several states in r²SCAN, and a calculation can end in one that is up to 0.1 eV per atom above the lowest."], "caution": "The crystal's structure or ground state is in some doubt; see the notes after the results.", "structure": {"cell": {"a": 15.489, "b": 4.296, "c": 7.879, "beta": 109.68}, "sites": [["Rb", "4i", 0.1378, 0, 0.5634], ["Li", "4i", 0.3185, 0, 0.0115], ["Ce", "2a", 0, 0, 0], ["Se", "4i", 0.1944, 0, 0.1661], ["Se", "4i", 0.4834, 0, 0.2312]], "relaxed_in": "r²SCAN+rVV10", "starting_structure": "a calculated one from the Alexandria database"}, "values": {"filled_shells": {"Rb 4p": {"electrons_per_atom": 6.0, "centre_eV": -10.28, "lower_mark_eV": -10.6, "upper_mark_eV": -10.2}, "Ce 5d": {"electrons_per_atom": 2.2, "centre_eV": null, "lower_mark_eV": null, "upper_mark_eV": -0.9}, "Ce 4f": {"electrons_per_atom": 1.0, "centre_eV": -0.55, "lower_mark_eV": -1.3, "upper_mark_eV": -0.2}, "Se 4p": {"electrons_per_atom": 4.9, "centre_eV": -1.15, "lower_mark_eV": -2.1, "upper_mark_eV": -0.3}}, "shares_within_0.3_eV_of_the_valence_band_top_percent": {"Se 4p": 85, "Ce 4f": 11, "Ce 5d": 1, "the rest": 2}, "shares_within_0.3_eV_of_the_conduction_band_bottom_percent": {"Ce 4f": 97, "Se 4p": 2, "the rest": 1}, "shares_of_the_highest_filled_state_percent": {"Se 4p": 96, "the rest": 4}, "shares_of_the_lowest_empty_state_percent": {"Ce 4f": 100}}, "ground_state": {"method": "r²SCAN+rVV10", "program": "our DFT code", "energy_above_hull_meV_per_atom": 0, "magnetic_order": "none"}, "notes_on_the_results": {"notes": ["Part of Ce 5d lies far down, among the s bands, which pull its lower mark down to −10.9 eV, and can pull its centre too, which comes out at −2.59 eV, so neither is given as a value.", "The highest energy at which Rb 4p holds most of the states is −9.99 eV, and the next band begins 7.35 eV above that.", "The remaining notes are on the crystal's structure and ground state.", "At its size, the gap in r²SCAN+rVV10 is typically 20 to 40% too narrow, by our tests, and can be under half the real one.", "Its Ce comes out tetravalent, with no moment, which is doubtful in a compound without N, O, F or Cl: in our tests Ce was trivalent in all 30 such compounds that had a gap and a measured structure, though most of their formulas ask for that. So the real crystal, if it exists, may have moments on Ce, and then a narrower gap or none, whatever the method's usual error."]}, "run_times": {"this_property": ["Our DFT code, r²SCAN+rVV10 single point with density of states (9 atoms, 144 k-points, 1,568-point k-mesh for the density of states): 73 s on 16 vCPUs (Intel Xeon)."]}}